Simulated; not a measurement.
{"formula": "Mg2GeSiN4", "space_group": "Pmn2_1", "property": "point defect", "of": {"defect": "Si vacancy"}, "method": {"name": "r²SCAN supercell at one k-point, searched from several starting structures in PBEsol, corrected for its size, and set against HSE06's band edges", "program": "VASP 6.6.1, with our DFT code for the band edges and the permittivity, and pydefect 0.10.1 for the correction", "known_error": "This sort of defect wasn't checked systematically, but donors' levels deeper than 0.1 eV were 0.4 eV from measured ones on average, and anion vacancies' 0.6 eV; formation energies were 0.5 eV off for Schottky and Frenkel pairs, nearly all in halides, and a like calculation of neutral oxygen vacancies was 0.8 eV off."}, "notes": ["Charges from +4 to −4 were calculated, in a supercell of 64 atoms whose images lie 9.8 Å apart. There, at one mean-value k-point, away from Γ, VASP relaxed 70 defect structures with PBEsol, and then, with r²SCAN, the best at each charge that the defect held. A relaxation stops, often at its first step in the second functional, once it is predicted to gain under 4 meV more in the first or 8 meV in the second, and that gain is counted. One that runs out of steps may have up to 50 meV left. The size correction (after Kumagai and Oba) uses a static permittivity of 7.2 to 9.1 by axis.", "The remaining notes are on the crystal's structure and ground state.", "The gap in r²SCAN is typically 20 to 30% too narrow, by our tests."], "caution": "Some of these results are doubtful; see the notes after them.", "values": {"host_band_gap_eV": 3.97, "stable_charges": [4, 3, 2, 1, 0, -1, -3, -4], "further_charges_may_be_stable": true, "transition_levels": [{"charges": "+4/+3", "above_valence_band_eV": 0.04, "below_conduction_band_eV": 3.92}, {"charges": "+3/+2", "above_valence_band_eV": 0.32, "below_conduction_band_eV": 3.65}, {"charges": "+2/+1", "above_valence_band_eV": 1.19, "below_conduction_band_eV": 2.78}, {"charges": "+1/0", "above_valence_band_eV": 1.84, "below_conduction_band_eV": 2.13}, {"charges": "0/-1", "above_valence_band_eV": 2.31, "below_conduction_band_eV": 1.66}, {"charges": "-1/-3", "above_valence_band_eV": 2.99, "below_conduction_band_eV": 0.98}, {"charges": "-3/-4", "above_valence_band_eV": 3.75, "below_conduction_band_eV": 0.22}], "formation_energy_with_fermi_level_at_valence_band_top_eV": {"+4": 3.71, "+3": 3.75, "+2": 4.08, "+1": 5.27, "0": 7.11, "-1": 9.42, "-2": 12.49, "-3": 15.4, "-4": 19.15}, "formation_energy_with_fermi_level_in_mid_gap_eV": 7.11, "growth_for_these_energies": {"favours_the_defect": "most", "chemical_potentials_from_elements_at_0_K_eV": {"Si": -2.57}, "in_equilibrium_with": ["the phases into which the crystal would decompose, in its place", "N₂ gas at 1000 K and 1 bar", "solid MgSiN₂ from the Materials Project", "solid Mg₃N₂ from the Materials Project"]}, "opposite_growth": {"chemical_potentials_from_elements_at_0_K_eV": {"Si": -2.54}, "in_equilibrium_with": ["the phases into which the crystal would decompose, in its place", "elemental Ge", "solid MgGeN₂ from the Materials Project", "solid MgSiN₂ from the Materials Project"], "adds_to_formation_energy_eV": 0.03}, "unpaired_electrons": {"+4": 0, "+3": 1, "+2": 0, "+1": 1, "0": 0, "-1": 1, "-3": 1, "-4": 0}, "capture_of_a_carrier": {"charge_before": 1, "captures": "electron", "zero_phonon_line_eV": 2.13, "relaxation_energy_eV": 1.22, "mean_phonon_energy_meV": null, "huang_rhys_factor": null, "classical_barrier_to_nonradiative_capture_eV": null, "emission_peak_if_radiative_eV": 0.91, "emission_width_at_300_K_eV": 0.69}}, "structure": {"cell": {"a": 6.137, "b": 5.701, "c": 5.083}, "sites": [["Mg", "4b", 0.2497, 0.1688, 0], ["Ge", "2a", 0, 0.3494, 0.4904], ["Si", "2a", 0, 0.657, 0.99], ["N", "2a", 0, 0.377, 0.1261], ["N", "2a", 0, 0.6393, 0.6487], ["N", "4b", 0.2395, 0.8121, 0.0858]], "relaxed_in": "r²SCAN", "starting_structure": "a calculated one from the Alexandria database"}, "ground_state": {"method": "r²SCAN", "program": "our DFT code", "energy_above_hull_meV_per_atom": 55, "magnetic_order": "none"}, "notes_on_the_results": {"notes": ["Aligned by the mean electrostatic potential, HSE06's valence-band top lies 0.70 eV below r²SCAN's, and its conduction-band bottom 0.18 eV above r²SCAN's, whose gap is 3.09 eV with the supercell's settings. Unless it is said below, a deep level stays put while those edges move, so its depth changes by that edge's shift.", "The level (−1/−3) takes more than one electron at once, but there the charge −2 lies 0.07 eV higher, so near that a negative U isn't shown.", "At a charge of −4, its 4 nearest N (at first 1.74 to 1.78 Å away) move by 0.2 to 0.5 Å outwards. At a charge of −3, with one unpaired electron and 71% of the atoms' spin on one N, its 4 nearest N (at first 1.74 to 1.78 Å away) move about 0.35 Å outwards. At a charge of −1, with one unpaired electron and 65% of the atoms' spin on one N, one N atom nearby moves 1.8 Å, into the empty site, and then has 2 N at 1.39 to 1.45 Å. At a charge of 0, one N atom nearby moves 2.7 Å, into the empty site, and then has 2 N at 1.30 to 1.38 Å, while one other N atom moves 1.6 Å, and 4 atoms have between them formed 3 N–N bonds of 1.30 to 1.38 Å. At a charge of +1, with one unpaired electron and 49% of the atoms' spin on one N, one N atom nearby moves 2.2 Å, into the empty site, and then has 3 N at 1.41 to 1.44 Å.", "These energies put the crystal 55 meV per atom above its competing phases of other formulas, so it is taken as level with them, which narrows the chemical potentials' range or fixes them.", "At a charge of +1 the defect can capture an electron from the conduction-band bottom, which frees 2.13 eV. The atoms then rearrange, by 14.5 amu^½ Å in mass-weighted distance, and give 1.22 eV to phonons, so the emission peaks at 0.91 eV. Of that relaxation, 0.23 eV is the correction for the cell's size, mostly for the ions' polarisation beyond it. The motion and its forces are only those within the cell. An atom moves by 1.5 Å or more, so that distance is too long if a like site lies nearer. By the forces that set off that motion, the phonons' mean energy is 55 meV, and so the Huang–Rhys factor is 22. That makes the band 0.61 eV wide at half its height in the cold, and 0.69 eV at 300 K. The two states' parabolas cross 0.17 eV up, which is the classical barrier to capture without light. Any error in HSE06's gap passes into these energies. One pair of parabolas doesn't describe so long a move, so the phonons' energy, the Huang–Rhys factor and the barrier can't be trusted. In our tests in GaN, this method's emission peaks were 0.15 to 0.9 eV too low.", "At a charge of −2 or above, the vacancy's holes can bond the anions around it in many ways. So further starting structures brought those anions together, or moved one towards the empty site. The most promising new structures, if any, were also relaxed in r²SCAN, and count where it finds them clearly lower. A still lower one isn't ruled out. That near the valence-band top, and at so high a charge, (+4/+3) may not lie in the gap at all, given the error of the correction for the cell's size. That near the conduction-band bottom, and at so high a charge, (−3/−4) may not lie in the gap at all, given the error of the correction for the cell's size.", "With the Fermi level at the conduction-band bottom, Ge on Si's site and a distant vacancy of Ge together cost 0.9 eV less, so there this vacancy may turn into such a pair.", "N₂ is taken as no richer than at 1000 K and 1 bar, and all else is at 0 K. No growth is in equilibrium with so unstable a crystal. Its own atoms' chemical potentials are on average 0.05 eV higher than those that are used, and one element's may be many times that, which would shift the formation energies, but not the levels.", "The size correction reaches 5.2 eV, so the energy at a charge of +4, −2, −3 and −4 is less sure. The level (+4/+3) lies inside r²SCAN's own valence band, and would leave the gap if it moved with that edge to HSE06's. The level (+3/+2) lies inside r²SCAN's own valence band, and would leave the gap if it moved with that edge to HSE06's. By this method, the last hole at a charge of +4 and +3 is bound hardly more deeply, if at all, than one that traps itself in the perfect crystal, which gains perhaps 0.25 eV with its self-interaction avoided. So it may belong or pass to the host, and those charges may not be stable. Its structure at a charge of +4, +3 and +2 isn't described here, and may differ by bonds that are broken or made. At a charge of +1 it has in effect become N on Si's site beside a vacancy of N. No barrier to that change was calculated, so a plain vacancy may persist, with other levels. Only the nearest neighbours are listed, so longer bonds may be left out. HSE06 often makes so wide a gap too narrow, by a few tenths of an eV or, in the widest, by over 2 eV, so levels may lie further from one edge or both than is given, and one just inside the true gap may be missed. The edges' error also passes into the formation energies of charged states, and of those with a shallow or localised carrier."]}, "run_times": {"this_property": ["Our DFT code, r²SCAN single point (16 atoms, 54 k-points): 10 s on 4 vCPUs (Intel Xeon 6975P-C).", "Our DFT code, HSE06 single point (16 atoms, 36 k-points): 36 s on 16 vCPUs (Intel Xeon).", "Our DFT code, r²SCAN single point with band energies (16 atoms, 108 k-points, bands at 4 k-points): 10 s on 4 vCPUs (AMD EPYC 9R45).", "Our DFT code, r²SCAN DFPT Γ-point phonons, permittivity and Born charges with their ground state (16 atoms, 54 k-points, further k-points of its own for the field's response): 78 s on 4 vCPUs (AMD EPYC 9R45).", "pydefect, finite-size charge corrections, 71 runs: 2 to 3 s each on 4 vCPUs, summing to 2.6 min.", "Its runs, timed or not, include those on the perfect crystal, and any on an element, but not those behind its hull of competing phases."]}}